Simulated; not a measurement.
{"step": "MoCp2* + H* → Mo(Cp)* + CpH*", "abbreviations": {"CpH": "cyclopentadiene, C5H6", "Cp": "cyclopentadienyl, C5H5"}, "face": "tetragonal MoSi₂(110)", "about": "Part of a network of reactions for the thermal atomic layer deposition of MoSi2 on itself. The slab was cut from the crystal at rev-vdW-DF2's lattice (a = 3.215, c = 7.867 Å), and is 6.8 Å thick, with its lowest 50% of atoms held and Mo and Si outermost. In rev-vdW-DF2 its surface energy is 8% above that of the lowest face that was tried, (112), at chemical potentials midway between those of the film's equilibria with its two neighbouring solids. In rev-vdW-DF2's tests of this slab with Cl, CO and an adatom, a finer k-mesh than the energies' moved an energy of adsorption by up to 0.005 eV (0.2%), a wider cell (where the site was the same) by 0.007 eV (0.3%), and more held layers by 0.04 eV (2.1%), where the percentages are of those energies' mean size. The film is taken to be this form of the crystal, though it may grow in another, or be amorphous.", "method": "Plane-wave PAW DFT in our DFT code. rev-vdW-DF2 made the structures and vibrations, from starts that learned potentials proposed, and r²SCAN+rVV10, optB88-vdW and RPBE are single points on those structures. optB88-vdW is close kin to rev-vdW-DF2, so their agreement shows little, and RPBE has no dispersion, so it binds large fragments too weakly. A star marks what is adsorbed. Each fragment is alone in its cell on a clean face, where a film that grows is crowded and rough. Energies are electronic, with no zero-point energy unless they say so. The slab is Mo36Si72, with its lowest 54 atoms held, in a cell of 1.61 nm² by 27.5 Å, with a dipole correction. Its k-mesh is 2×2 shifted for structures and 3×3 shifted for energies, which are extrapolated from a Gaussian smearing of 0.2 eV. Each energy had a search for lower electronic states. rev-vdW-DF2's also tested for a magnet, and the other methods have spin only where it found one. Wavenumbers are with the slab held still, so by the reduced mass the stretch of a bond to one of its atoms is too low, by up to about half where that atom is much the lighter. Reactants and products are each at their lowest found, and apart, from runs that aren't among those timed here. Atoms count as bonded within 1.22 times the sum of their covalent radii plus 0.1 Å, and hollows of different stacking aren't told apart.", "search": "The learned potential PET-MAD began 32 scans, and refined the lowest. Another learned potential climbed from 32 copies of the lowest tops. DFT tried 2 of the lowest paths, and a lower one may exist. Moves between sites and conformers are taken to be faster than the step. One calculator jumped between all these structures, which is the likely cause of any warning on its trajectory's energy.", "known_errors": ["Against 15 barriers of small molecules on Ru, Rh, Ir and NiAl, derived from measurements (three are those of functionals that match molecular beams, one of them RPBE), the mean absolute error was 0.41 eV (46% of the mean size) in rev-vdW-DF2, 0.50 (55%) in r²SCAN+rVV10, 0.35 (39%) in optB88-vdW and 0.16 (18%) in RPBE. On average rev-vdW-DF2 put the 7 from the gas 0.56 eV (77%) too low, the 5 splittings on the surface 0.29 eV (31%) too low and the 3 recombinations 0.28 eV (22%) too high. In rev-vdW-DF2, 29 differences between them of over 0.2 eV (0.87 on average) were 58% off, and 86% had the right sign. So rev-vdW-DF2 missed our pass mark (0.2 eV and 25%, with differences under 50% off and 85% right in sign). RPBE met it. Trends between faces are barely tested. No measured case had a halogen, a precursor or a large ligand, or was on Mo or a silicide.", "In all 26 whole reactions that were checked against tabulated enthalpies (of metal halides, carbonyls and RuO₄), all four methods put the way from the gaseous precursor to the film too far uphill, by a mean 1.6 to 1.9 eV a molecule (47% to 57% of the mean size). Their spread doesn't show this error, and how it's shared among the steps is unknown.", "A random 162 steps were searched again on PET-MAD alone, about three times as hard and from another seed. In rev-vdW-DF2 its top was over 0.1 eV lower (about 14% of a typical barrier) in 24, and that much higher in 11. Only 10 of the lower ones were converged saddles that lead to the products, and those were at most 0.5 eV lower.", "As a test of the program alone, VASP made r²SCAN+rVV10 single points on the same structures for 1099 steps of smaller fragments without spin. Its barriers differed from our DFT code's by a mean 0.004 eV (0.6% of their mean size), and by at most 0.03."], "outcome": "The top is a saddle that was converged on DFT's forces, with a negative curvature along its mode. DFT relaxations from its two sides gave the structures before and after it. Those could stop at 0.05 eV/Å, so either may be a shelf and no true minimum. It's the highest point of a path of several stages, not all of which DFT followed.", "top_above_the_reactants_eV": {"rev-vdW-DF2": 1.41, "r²SCAN+rVV10": 1.35, "optB88-vdW": 1.33, "RPBE": 1.04, "range": "0.37 eV, 29% of their mean size (0.08 eV without RPBE)"}, "reaction_energy_eV": {"rev-vdW-DF2": -0.34, "r²SCAN+rVV10": -0.43, "optB88-vdW": -0.35, "RPBE": -0.43, "range": "0.09 eV, 23% of their mean size (0.09 eV without RPBE)", "signs": "agree"}, "rates": {"about": "By transition-state theory, at kT/h over the highest in free energy of the top and the two sides, with no tunnelling, diffusion or count of equivalent paths. Where two fragments meet, a constant is per site, and is to be multiplied by both coverages. The adsorbate's atoms vibrate harmonically on a rigid slab, with imaginary modes and those under 50 cm⁻¹ raised to that, which understates the entropy of what is loosely bound.", "°C": [200, 300, 400], "forward": {"rev-vdW-DF2_zero_point_change_to_the_top_eV": 0.11, "rev-vdW-DF2_prefactor_over_the_top_at_300_°C_per_s": "1.6e+13", "log10_rate_constant_per_s": {"rev-vdW-DF2": [-3.0, -0.2, 1.8], "r²SCAN+rVV10": [-2.4, 0.3, 2.2], "optB88-vdW": [-2.2, 0.5, 2.4], "RPBE": [0.9, 3.0, 4.5], "range": [3.9, 3.2, 2.7], "range_without_RPBE": [0.8, 0.7, 0.6]}}, "backward": {"rev-vdW-DF2_zero_point_change_to_the_top_eV": -0.09, "rev-vdW-DF2_prefactor_over_the_top_at_300_°C_per_s": "2.6e+13", "log10_rate_constant_per_s": {"rev-vdW-DF2": [-4.3, -1.2, 1.0], "r²SCAN+rVV10": [-4.7, -1.4, 0.8], "optB88-vdW": [-3.7, -0.6, 1.5], "RPBE": [-1.4, 1.3, 3.1], "range": [3.3, 2.7, 2.3], "range_without_RPBE": [1.0, 0.8, 0.7]}}}, "in_rev-vdW-DF2": {"apart": {"MoCp2*": "Mo to 2 Mo and 2 Si; C to 1 Mo (×2); H to 1 Mo (×2)", "H*": "H to 1 Mo", "Mo(Cp)*": "Mo to 1 Mo and 3 Si", "CpH*": "C to 1 Si (×2); C to 1 Mo (×2)"}, "along_the_path": {"before": {"eV_against_the_top_on_the_structures_mesh": -0.07, "parting_Mo1–C8_Å": 2.54, "forming_C8–H22_Å": 1.23, "bonded": "Mo to 2 Mo and 2 Si; C to 1 Mo (×2); H to 1 Mo (×2)"}, "top": {"eV_against_the_top_on_the_structures_mesh": 0.0, "parting_Mo1–C8_Å": 2.88, "forming_C8–H22_Å": 1.19, "bonded": "Mo to 2 Mo and 2 Si; C to 1 Mo; H to 1 Mo"}, "after": {"eV_against_the_top_on_the_structures_mesh": -0.27, "parting_Mo1–C8_Å": 4.11, "forming_C8–H22_Å": 1.11, "bonded": "Mo to 2 Mo and 2 Si; C to 1 Mo"}}, "at_the_top": {"bonds_to_the_slab_Å": {"Mo1–Si(s)": [2.39, 2.44], "Mo1–Mo(s)": [2.79, 3.18], "C20–Mo(s)": [2.47], "H21–Mo(s)": [2.05]}, "own_bonds_Å": {"C2–C4": 1.45, "C4–C6": 1.36, "C6–C8": 1.49, "C2–C10": 1.36, "C8–C10": 1.49, "Mo1–C12": 2.3, "Mo1–C14": 2.37, "C12–C14": 1.42, "Mo1–C16": 2.38, "C14–C16": 1.43, "Mo1–C18": 2.31, "C16–C18": 1.42, "Mo1–C20": 2.24, "C12–C20": 1.45, "C18–C20": 1.45, "Mo1–H22": 2.06, "C8–H22": 1.19}, "bader_charge_e": -0.01, "bader_charges_e": {"Mo1": 0.58, "C2": -0.04, "C4": -0.03, "C6": -0.05, "C8": -0.08, "C10": -0.08, "C12": -0.12, "C14": -0.12, "C16": -0.11, "C18": -0.12, "C20": -0.26}, "work_function_eV": {"clean": 4.45, "with_it": 3.78}, "d_band_centre_of_the_bonded_atoms_when_clean_eV": -0.11, "largest_move_of_a_slab_atom_Å": 0.29, "wavenumbers_cm-1": "47i 36 63 77 87 111 118 134 148 172 183 201 310 348 359 429 531 570 588 669 686 775 780 787 793 795 808 836 843 872 882 887 914 921 965 971 1016 1028 1033 1047 1068 1084 1090 1120 1164 1198 1269 1296 1310 1353 1364 1389 1400 1444 1545 1972 2588 2876 3103 3114 3127 3129 3130 3139 3142 3169", "structure_Å": "Mo1 0.00 0.00 1.93; C2 -2.46 0.82 5.00; H3 -2.34 1.56 5.79; C4 -2.80 -0.57 5.21; H5 -2.95 -1.03 6.19; C6 -2.93 -1.20 4.01; H7 -3.18 -2.24 3.82; C8 -2.69 -0.20 2.94; H9 -3.57 -0.06 2.28; C10 -2.35 1.06 3.66; H11 -2.20 2.02 3.17; C12 1.54 -1.22 3.12; H13 1.74 -2.27 2.93; C14 0.67 -0.68 4.10; H15 0.00 -1.25 4.74; C16 0.77 0.74 4.05; H17 0.20 1.43 4.67; C18 1.69 1.11 3.04; H19 2.02 2.12 2.80; C20 2.18 -0.11 2.44; H21 3.19 -0.18 1.93; H22 -1.93 -0.68 2.16; Si(s) 0.32 1.42 0.03; Si(s) 0.24 -1.69 0.19; Mo(s) 2.52 -0.11 -0.01; Mo(s) -1.98 -0.16 -0.03"}}, "notes": ["Whatever has over nine atoms other than H is in a wider cell than the rest. Each energy is taken against its own cell's clean slab."], "run_times": ["a search for a fragment's poses with the learned potential PET-MAD (129 atoms): 1,149 s on 16 vCPUs (AMD EPYC).", "a search for a step's saddles with the learned potential PET-MAD (130 atoms): 2,870 s on 16 vCPUs (Intel Xeon).", "rev-vdW-DF2 search for a saddle and its ends in our DFT code, with the learned potential PET-MAD choosing the steps (130 atoms): 2,662 s on 16 vCPUs (AMD EPYC).", "rev-vdW-DF2 relaxation of a slab in our DFT code (108 atoms): 53 s on 16 vCPUs (Intel Xeon).", "rev-vdW-DF2 single point on a slab in our DFT code, with a search for lower electronic states, 3 runs (108 to 130 atoms): 44 to 1,613 s each on 16 vCPUs (AMD EPYC, Intel Xeon).", "r²SCAN+rVV10 single point on a slab in our DFT code, with a search for lower electronic states, 2 runs (108 to 130 atoms): 362 to 384 s each on 16 vCPUs (Intel Xeon).", "optB88-vdW single point on a slab in our DFT code, with a search for lower electronic states, 2 runs (108 to 130 atoms): 124 to 139 s each on 16 vCPUs (AMD EPYC, Intel Xeon).", "RPBE single point on a slab in our DFT code, with a search for lower electronic states, 2 runs (108 to 130 atoms): 56 to 115 s each on 16 vCPUs (AMD EPYC, Intel Xeon).", "searches for saddles and their ends with a learned potential, and not DFT (130 atoms): 36 s on one shared H100.", "rev-vdW-DF2 force constants of an adsorbate by finite differences in our DFT code, 4 runs (130 atoms): 1,034 to 1,456 s each on 16 vCPUs (AMD EPYC, Intel Xeon)."]}